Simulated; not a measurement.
{"formula": "GaCrSe3", "space_group": "Pnma", "property": "a calculation that gave no result", "of": {"calculation": "magnetocrystalline anisotropy", "settings": {"functional": "r2SCAN", "self-consistent": false}}, "method": {"name": "magnetocrystalline anisotropy, for the crystal as relaxed in r²SCAN", "program": "dft"}, "notes": ["The remaining notes are on the crystal's structure and ground state.", "r²SCAN can choose the wrong magnetic order, or give one to a crystal that really has none."], "caution": "The crystal's structure or ground state is in some doubt; see the notes after the results.", "structure": {"cell": {"a": 10.268, "b": 3.762, "c": 12.494}, "sites": [["Ga", "4c", 0.2344, 0.25, 0.2066], ["Cr", "4c", 0.4032, 0.25, 0.89], ["Se", "4c", 0.2655, 0.25, 0.3955], ["Se", "4c", 0.4091, 0.25, 0.6817], ["Se", "4c", 0.4271, 0.25, 0.0952]], "relaxed_in": "r²SCAN", "starting_structure": "a measured one from the Crystallography Open Database"}, "ground_state": {"method": "r²SCAN", "program": "dft", "energy_above_hull_meV_per_atom": 0, "magnetic_order": "antiferromagnetic"}, "notes_on_the_results": {"notes": ["The anisotropy is not settled, since the spins' response to spin–orbit coupling comes out unstable. An unstable response may be the method's fault, or the calculated collinear order may be no minimum.", "The remaining notes are on the crystal's structure and ground state.", "Without a U, the gap in r²SCAN of a compound with moments on an open d shell can be several times too narrow."]}, "run_times": {"this_calculation": ["r²SCAN single point with force-theorem magnetic anisotropy, stopped by an error, 3 runs (20 atoms, 24 k-points, spin-polarised): 60 s to 2.2 min each on 16 vCPUs (AMD EPYC), summing to 4.4 min."]}}